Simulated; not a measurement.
{"title": "The residual resistivity of NiSi (MnP type) with W on sites of Ni, 12.0 for each 100 of all its sites, which is 24% of its Ni sites", "composition, at.%": {"Ni": 38.0, "Si": 50.0, "W": 12.0}, "the perfect crystal": "NiSi (MnP type), Pnma (62)", "series": ["The residual resistivity of NiSi (MnP type) with W on sites of Ni", "The residual resistivity of NiSi (MnP type) with defects, about 12 for each 100 of all the crystal's sites", "The residual resistivity of silicides with W on sites of the other element, about 12 for each 100 of all the crystal's sites"], "method": "The Kubo–Greenwood formula, summed by our own script on the levels and velocities of plane-wave PAW DFT in VASP 6.6.1, in r²SCAN, PBEsol and LDA, all on structures that PBEsol relaxed at 400 eV on 2×2×2 k-points. Each method has one self-consistent run on each cell, on 8 other inequivalent k-points, at 400 eV, with a Gaussian smearing of 0.1 eV and the PBE PAW datasets Si, Ni and W. These cells have no spin, since PBEsol, begun with parallel moments, had kept none over 0.15 μB by the end of its relaxation, though its iterations can lose weak ones. A periodic cell conducts perfectly by itself, so each one's conductivity, as a mean over directions, was summed with an added scattering rate η of 0.1 to 0.5 eV (a Lorentzian's half width), and fitted to 1/(ρ + aη) + cη. The result is the cells' mean ρ, and the extrapolation is our own. The atoms are at rest, so it leaves out phonons, as well as grain boundaries, surfaces, spin–orbit coupling and localisation beyond the cell.", "structures found by": "Three supercells of different shapes each had 96 Ni and 96 Si sites. In each, 23 random Ni atoms were replaced by W. Each cell was shaken and relaxed on the learned potential PET-MAD, and PBEsol then relaxed its atoms and its cell. The disorder is frozen in, and wasn't annealed. We didn't calculate whether the crystal would hold so much, or would hold it in this form, so a real film may instead have other defects, clusters or a second phase.", "our tests": "We compared about 680 of our results with about 3 defects for each 100 sites, in PBEsol, with the dilute limit by another method and program, which they needn't match exactly. In hosts with ample carriers, about 530 defects with no spin gave a median of 0.99 times that limit, with four fifths between 0.78 and 1.22 times, and all between 0.3 and 2.5. Another 70 weak scatterers, whose limit is under 5 µΩ·cm, gave 0.8 to 2.3 times, and 34 that were run with spin 0.2 to 1.9. In semimetals and other hosts with few carriers, 46 gave 0.1 to 3.3 times. That leaves out the cases that we call unresolved and ten whose guests lay in another place, and no larger amount was compared. The functionals share these errors, so their spread is no bound on them.", "lab check": "This method narrowly passed its lab check on crystals. r²SCAN (or PBEsol, for three with moments) was off by a factor of 1.32 on average, where our limit for passing is 1.35, against the measured residual resistivities of 21 crystals with 2 to 26% of vacancies or solutes. It gave 0.6 to 1.3 times the measured value, but 3.5 times for one nitride whose perfect crystal is unstable. It put in the right order all ten pairs that differ only in amount, and whose measured values differ by over 20%. None had interstitials or exchanged atoms, and none was of NiAl, TiN, Ru, Mo, Rh or Ir.", "doubts": ["Some of these results are doubtful; see the notes after them."], "results": {"r²SCAN": {"the residual resistivity, in µΩ·cm": 207, "the same from each cell alone, µΩ·cm": [243, 185, 194], "the same from η of 0.2 to 0.6 eV, µΩ·cm": 208, "the same for the perfect crystal, which should give zero, µΩ·cm": 0.9, "states at the Fermi level, per eV and atom": 0.36, "the perfect crystal's states there": 0.26}, "PBEsol": {"the residual resistivity, in µΩ·cm": 201, "the same from each cell alone, µΩ·cm": [235, 180, 189], "the same from η of 0.2 to 0.6 eV, µΩ·cm": 202, "the same for the perfect crystal, which should give zero, µΩ·cm": 1.0, "states at the Fermi level, per eV and atom": 0.39, "the perfect crystal's states there": 0.27}, "LDA": {"the residual resistivity, in µΩ·cm": 199, "the same from each cell alone, µΩ·cm": [232, 179, 187], "the same from η of 0.2 to 0.6 eV, µΩ·cm": 200, "the same for the perfect crystal, which should give zero, µΩ·cm": 0.9, "states at the Fermi level, per eV and atom": 0.39, "the perfect crystal's states there": 0.27}}, "the methods' range, as % of their mean": 4, "the resistivity over the number of defects for each 100 of all the sites, µΩ·cm": {"r²SCAN": 17, "PBEsol": 17, "LDA": 17}, "each element's rough share of the states at the Fermi level within the atoms' spheres, in r²SCAN, %": {"Ni": 56, "Si": 14, "W": 31}, "the relaxed cells, in PBEsol": {"density, g/cm³": 7.65, "the perfect crystal's density, g/cm³": 6.09, "swelling over the perfect crystal with as many sites, % by volume (unsure by 0.5 points or more)": 7.1, "the largest principal strain of any cell against the perfect crystal, at equal volumes, % (unsure by up to 2 points)": 8.8, "rms move of the atoms from their sites, Å": 0.17, "shortest and typical distance from an atom of the first element to the nearest of the second, Å": {"W–W": [2.58, 2.68], "W–Ni": [2.61, 2.73], "W–Si": [2.35, 2.44], "Ni–Ni": [2.48, 2.69], "Ni–Si": [2.2, 2.29], "Si–Si": [2.4, 2.58]}}, "the first cell": {"vectors, Å": [[0.051, 6.201, -11.993], [-10.945, -6.161, -5.927], [-10.987, 6.151, 6.014]], "atoms, Å": [["Si", -15.44, 0.75, -5.56], ["Si", -14.74, 2.28, -2.67], ["Si", -11.8, 2.36, -0.4], ["Si", -12.7, 0.72, -3.42], ["Si", -15.58, 0.61, 0.36], ["Si", -14.57, 8.45, -8.61], ["Si", -11.94, 8.44, -6.31], ["Si", -12.56, 6.89, -9.33], ["Si", -15.47, 3.94, -11.79], ["Si", -14.5, 5.33, -8.56], ["Si", -11.84, 5.54, -6.29], ["Si", -12.56, 3.83, -9.22], ["Si", -15.49, 3.9, -5.38], ["Si", -14.67, 5.39, -2.58], ["Si", -12.05, 5.36, -0.39], ["Si", -12.75, 3.85, -3.59], ["Si", -15.42, 3.89, 0.47], ["Si", -3.81, -0.83, -2.61], ["Si", -11.83, 11.7, -6.29], ["Si", -12.61, 3.9, 2.67], ["Si", -15.46, 6.95, -5.52], ["Si", -3.63, 2.4, -8.43], ["Si", -11.88, 8.49, -0.57], ["Si", -12.73, 6.94, -3.28], ["Si", -9.95, -2.25, -5.55], ["Si", -9.25, -0.85, -2.58], ["Si", -6.41, 5.37, -12.47], ["Si", -7.07, -2.33, -3.46], ["Si", -9.82, 0.84, -11.64], ["Si", -9.19, 2.38, -8.54], ["Si", -6.39, 2.39, -6.68], ["Si", -7.22, 0.74, -9.37], ["Si", -9.98, 0.54, -5.45], ["Si", -9.14, 2.18, -2.54], ["Si", -6.54, 2.27, -0.56], ["Si", -7.25, 0.64, -3.21], ["Si", -10.01, 0.63, 0.44], ["Si", -9.24, 8.52, -8.57], ["Si", -6.42, 8.47, -6.61], ["Si", -7.27, 6.96, -9.19], ["Si", -9.83, 3.87, -11.57], ["Si", -9.31, 5.41, -8.46], ["Si", -6.55, 5.41, -6.34], ["Si", -7.31, 4.01, -9.22], ["Si", -9.95, 3.94, -5.33], ["Si", -9.15, 5.56, -2.55], ["Si", -6.45, 5.41, -0.51], ["Si", -7.29, 3.97, -3.32], ["Si", -10.05, 3.92, 0.41], ["Si", -9.2, 5.39, 3.46], ["Si", -17.55, 5.41, -12.42], ["Si", -7.24, 3.84, 2.64], ["Si", -9.96, 6.97, -5.59], ["Si", -9.27, 8.48, -2.55], ["Si", -17.41, 2.36, -6.3], ["Si", -7.19, 6.89, -3.24], ["Si", -10.0, 6.98, 0.27], ["Si", -20.14, 2.32, -2.52], ["Si", -17.34, 2.3, -0.32], ["Si", -18.14, 0.78, -3.26], ["Si", -10.02, 10.1, -5.47], ["Si", -20.2, 5.43, -8.4], ["Si", -17.48, 5.41, -6.25], ["Si", -18.29, 3.95, -9.03], ["Si", -4.45, 0.73, -5.72], ["Si", -3.68, 2.28, -2.52], ["Si", -11.87, -3.83, -6.57], ["Si", -1.75, 0.63, -3.23], ["Si", -4.53, 0.73, 0.22], ["Si", -14.73, 2.33, -14.45], ["Si", -11.88, 2.36, -12.44], ["Si", -12.67, 0.73, -15.08], ["Si", -4.44, 3.86, -11.55], ["Si", -3.6, 5.39, -8.59], ["Si", -11.85, -0.63, -12.43], ["Si", -1.64, 3.93, -9.53], ["Si", -4.42, 3.99, -5.68], ["Si", -14.77, -0.73, -8.42], ["Si", -12.06, -0.81, -6.26], ["Si", -12.78, -2.15, -9.11], ["Si", -15.55, -2.35, -5.55], ["Si", -14.8, -0.79, -2.65], ["Si", -11.84, 5.33, -12.29], ["Si", -12.81, -2.21, -3.17], ["Si", -15.47, 0.67, -11.56], ["Si", -14.64, 2.41, -8.47], ["Si", -11.87, 2.22, -6.16], ["Si", -12.83, 0.86, -9.25], ["Si", -9.84, -5.39, -5.61], ["Si", -9.08, 2.46, -14.57], ["Si", -6.45, 2.37, -12.28], ["Si", -18.33, 7.0, -9.39], ["Si", -9.91, -2.32, -11.63], ["Si", -9.01, -0.85, -8.69], ["Si", -6.36, -0.66, -6.31], ["Si", -18.09, 3.79, -3.36], ["Ni", -16.41, 0.74, -1.82], ["Ni", -13.78, 2.19, -4.81], ["Ni", -10.92, 2.17, -4.07], ["Ni", -11.02, 2.27, 1.85], ["Ni", -13.63, 6.92, -7.07], ["Ni", -16.34, 3.95, -7.65], ["Ni", -13.66, 5.33, -10.76], ["Ni", -10.91, 5.3, -10.06], ["Ni", -16.33, 3.89, -1.8], ["Ni", -13.73, 5.57, -4.77], ["Ni", -10.97, 5.58, -4.11], ["Ni", -13.7, 3.74, -1.26], ["Ni", -5.39, 3.72, -13.87], ["Ni", -13.71, 5.4, 1.16], ["Ni", -11.01, 5.53, 1.87], ["Ni", -5.37, 0.68, -7.86], ["Ni", -13.68, 8.41, -4.71], ["Ni", -11.01, 8.41, -4.1], ["Ni", -13.64, 6.93, -1.1], ["Ni", -10.84, 3.86, -13.8], ["Ni", -8.15, -0.72, -4.76], ["Ni", -5.48, -0.64, -4.13], ["Ni", -8.09, 3.9, -13.1], ["Ni", -8.25, 2.39, -10.74], ["Ni", -8.16, 0.68, -7.16], ["Ni", -10.95, 0.74, -1.81], ["Ni", -8.24, 0.57, -1.1], ["Ni", -10.88, 7.03, -7.8], ["Ni", -5.52, 2.18, 1.8], ["Ni", -8.23, 6.96, -7.09], ["Ni", -10.86, 3.75, -7.62], ["Ni", -8.25, 5.49, -10.79], ["Ni", -8.3, 3.93, -7.04], ["Ni", -8.22, 5.53, -4.79], ["Ni", -5.51, 5.35, -4.09], ["Ni", -8.23, 3.89, -1.2], ["Ni", -10.84, 10.05, -7.71], ["Ni", -16.49, -0.74, -4.16], ["Ni", -8.26, 10.0, -7.1], ["Ni", -10.96, 6.82, -1.86], ["Ni", -8.15, 7.08, -1.11], ["Ni", -10.86, 6.86, 4.12], ["Ni", -19.18, 2.23, -4.77], ["Ni", -16.51, 2.23, -4.1], ["Ni", -19.08, 0.91, -1.06], ["Ni", -10.95, 10.08, -1.94], ["Ni", -19.2, 5.32, -10.74], ["Ni", -19.16, 3.8, -6.97], ["Ni", -5.42, 0.79, -1.92], ["Ni", -2.7, 0.64, -1.12], ["Ni", -5.39, 6.82, -7.82], ["Ni", -13.67, 0.73, -13.02], ["Ni", -5.38, 4.12, -7.79], ["Ni", -2.71, 5.6, -10.79], ["Ni", -10.9, -0.55, -16.03], ["Ni", -2.57, 3.96, -7.14], ["Ni", -5.47, 3.83, -1.87], ["Ni", -13.69, -0.71, -10.76], ["Ni", -13.75, -2.3, -7.01], ["Ni", -16.42, 3.95, -13.9], ["Ni", -13.82, -0.88, -4.81], ["Ni", -11.07, -0.93, -4.01], ["Ni", -13.64, 4.05, -13.08], ["Ni", -16.35, 0.86, -7.78], ["Ni", -10.91, 2.28, -10.18], ["Ni", -13.66, 0.88, -7.03], ["Ni", -10.75, 0.93, -13.83], ["Ni", -8.26, -3.8, -4.79], ["Ni", -16.44, 2.16, 1.83], ["Ni", -8.11, 0.9, -13.14], ["Ni", -10.85, -2.14, -7.77], ["Ni", -8.22, -0.81, -10.85], ["Ni", -16.5, 5.46, -4.03], ["W", -13.64, 0.74, -1.06], ["W", -16.38, 6.87, -7.89], ["W", -13.69, 2.21, 1.06], ["W", -13.54, 3.89, -6.82], ["W", -13.57, 10.1, -7.0], ["W", -10.85, 0.68, -7.83], ["W", -5.53, 2.41, -9.93], ["W", -8.14, 2.22, -4.92], ["W", -5.58, 2.32, -4.2], ["W", -8.31, 2.27, 1.1], ["W", -5.53, 5.49, -10.11], ["W", -10.88, 3.9, -2.01], ["W", -8.28, 5.44, 1.1], ["W", -8.15, 8.54, -4.85], ["W", -16.51, 2.45, -10.14], ["W", -16.53, 5.34, -10.0], ["W", -2.65, 2.3, -4.84], ["W", -11.07, -3.79, -10.05], ["W", -13.64, -3.9, -4.82], ["W", -11.12, -3.84, -4.1], ["W", -10.99, -0.68, -10.06], ["W", -13.75, 2.39, -10.89], ["W", -8.05, -2.26, -7.01]]}, "notes_on_the_results": {"doubts": ["A cell changed its shape by 9%, which a film's surroundings might not allow. So it may no longer have the named structure."]}, "run_times": ["relaxations with the learned potential PET-MAD, and not DFT, 4 runs (192 atoms): 35 to 61 s each on 4 vCPUs (AMD EPYC, Intel Xeon).", "PBEsol test for moments, in VASP, 4 runs (192 atoms): 892 to 2,129 s each on 32 vCPUs (AMD EPYC).", "PBEsol relaxation, in VASP, 4 runs (192 atoms): 1,299 to 3,794 s each on 32 vCPUs (AMD EPYC, Intel Xeon).", "r²SCAN single point with optical matrix elements, in VASP, 6 runs (192 atoms): 1,381 to 2,211 s each on 32 vCPUs (AMD EPYC, Intel Xeon).", "PBEsol single point with optical matrix elements, in VASP, 6 runs (192 atoms): 1,241 to 2,450 s each on 32 vCPUs (AMD EPYC).", "LDA single point with optical matrix elements, in VASP, 6 runs (192 atoms): 884 to 2,390 s each on 32 vCPUs (AMD EPYC, Intel Xeon)."]}